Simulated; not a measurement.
{"formula": "K2GaPuBr6", "space_group": "P2_1/c", "property": "magnetic ground state among collinear orders", "method": {"name": "r²SCAN+U (U = 1 eV on Pu)", "program": "dft", "known_error": "Our tests don't give its error for the magnetic order of a compound of Np or Pu, and it can choose the wrong order, or give one to a crystal that really has none."}, "notes": ["The moments are spins alone, and a site's is that within a sphere whose radius is about 0.4 of its atom's shortest bond.", "The values with spin–orbit coupling rest on a further run, with no atom moved and the spins started along c. All the others leave it out. A small change in an actinide's spin doesn't show that the coupling matters little.", "The moments on plutonium are the spins alone, without the orbital moment, which opposes the spin and is usually as large or larger. The real moments on plutonium, and their order, may be quite different, or they may vanish. With five 5f electrons plutonium's real moment is about 1 μB at most, and with six it is zero, so a larger spin here doesn't mean a larger real moment."], "caution": "Some of these results are doubtful; see the notes after them.", "values": {"magnetic_order": "ferromagnetic", "kind_of_order_is_decided_in_this_method": false, "net_moment_μB_per_formula_unit": 5.0, "magnetisation_T": 0.16, "site_moments_μB": {"Pu": 4.81}, "with_spin_orbit": {"sizes_of_spin_moments_μB": {"Pu": 4.64}, "net_spin_moment_μB_per_formula_unit": 4.85}, "without_it_on_the_same_k_points": {"sizes_of_spin_moments_μB": {"Pu": 4.81}, "net_spin_moment_μB_per_formula_unit": 5.0}, "list_of_orders": [{"order": "spins opposed in all of the Pu–Pu pairs at 7.65 Å and none at 7.83 Å", "energy_meV_per_magnetic_atom": -0.1}, {"order": "parallel spins", "energy_meV_per_magnetic_atom": 0}, {"order": "spins opposed in none of the Pu–Pu pairs at 7.65 Å and half at 7.83 Å", "energy_meV_per_magnetic_atom": 0.0}, {"order": "spins opposed in all of the Pu–Pu pairs at 7.65 Å and half at 7.83 Å", "energy_meV_per_magnetic_atom": 0.0}]}, "structure": {"cell": {"a": 7.65, "b": 8.323, "c": 13.261, "beta": 122.95}, "sites": [["K", "4e", 0.2079, 0.0897, 0.7448], ["Ga", "2a", 0, 0, 0], ["Pu", "2d", 0.5, 0, 0.5], ["Br", "4e", 0.1326, 0.1817, 0.4408], ["Br", "4e", 0.2631, 0.7054, 0.4333], ["Br", "4e", 0.388, 0.0455, 0.2569]], "relaxed_in": "r²SCAN+U (U = 1 eV on Pu)", "starting_structure": "a calculated one from the Alexandria database"}, "ground_state": {"method": "r²SCAN+U", "program": "dft", "energy_above_hull_meV_per_atom": 58}, "notes_on_the_results": {"notes": ["By their coarse meshes of k-points, the list's energies can be several meV off.", "The magnetic order is undecided, since the lowest states are too close to rank with confidence. One of them has opposed spins and no net moment, and the values are for another. The spins lie 7.7 Å or more apart and hardly couple, so they would be paramagnetic at all but the lowest temperatures.", "This is the lowest state found from six collinear starts. The list's distances and energies, per Pu, are from rougher runs with fewer k-points, on the structure relaxed from parallel spins. The differences below zero are too small for those runs to tell, and the lowest had no final run. The gap depends on the order: in r²SCAN+U and on the same k-points, another state, with opposed spins and no net moment, has a gap that is 0.11 eV wider. In the rougher runs, an opposed order at 0.0 meV per Pu has a gap in r²SCAN+U that is 0.17 eV wider than parallel spins'. The list leaves out further states, from 0.0 up.", "The electrons with a U may settle in several states, and this is the lowest that a search found in this cell."]}}